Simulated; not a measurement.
{"formula": "Ge4TeSe3", "space_group": "Pmn2_1", "property": "surface energy and band edges", "of": {"face": "(1 1 0)", "terminations": ["GeSe, with Ge at 0.94 Å beneath it as cut", "Se, with Ge at 0.12 Å beneath it as cut"]}, "method": {"name": "r²SCAN+rVV10 on a slab, with HSE06 for the band edges that are marked so", "program": "dft", "known_error": "In our tests on ten faces, ionisation energies were on average 0.4 eV off in HSE06 and 0.8 in r²SCAN, and up to 1.1 and 1.7 too low (MgO), and seven faces' affinities 0.3 and 0.4 eV off on average, and up to 0.9 and 1.2; the surface energy is untested."}, "notes": ["The slab's two sides differ, so its energy and stress are their means, and any pair of numbers is in the order of the terminations.", "The slab is bare and stoichiometric. A learned potential (PET-OMat) chose its cut and starting positions, from which r²SCAN+rVV10 relaxed it, with its middle held. A reconstruction may have been missed.", "The values leave out spin–orbit coupling.", "The remaining notes are on the crystal's structure and ground state.", "Without spin–orbit coupling, a narrow gap in r²SCAN+rVV10 of a compound of Sb, Te, Hg or Tl can be too wide as well as too narrow."], "caution": "Some of these results are doubtful; see the notes after them.", "values": {"mean_surface_energy_J_per_m2": 0.31, "ionisation_energy_eV": [4.66, 4.71], "electron_affinity_eV": [3.99, 4.04], "ionisation_energy_hse06_eV": [4.75, 4.78], "electron_affinity_hse06_eV": [3.86, 3.9], "mean_tensile_surface_stress_averaged_over_directions_N_per_m": 0.2, "outer_atoms_move_out_from_slab_middle_A": [{"Se": -0.14, "Ge": -0.1}, {"Se": -0.11}]}, "structure": {"cell": {"a": 11.43, "b": 5.817, "c": 5.823}, "sites": [["Ge", "2a", 0, 0.2087, 0], ["Ge", "2a", 0, 0.7597, 0.4687], ["Ge", "4b", 0.2452, 0.712, 0.9689], ["Te", "2a", 0, 0.2449, 0.5223], ["Se", "2a", 0, 0.7632, 0.0276], ["Se", "4b", 0.2495, 0.2698, 0.0242]], "relaxed_in": "r²SCAN+rVV10", "starting_structure": "a calculated one from the Alexandria database", "slab": {"atoms": 48, "thickness_A": 15.6, "surface_cell": {"a": 5.82, "b": 12.83, "gamma": 90.0}}}, "ground_state": {"method": "r²SCAN+rVV10", "program": "dft", "energy_above_hull_meV_per_atom": 69, "magnetic_order": "none"}, "notes_on_the_results": {"notes": ["The surface stress isn't converged with thickness: a thinner slab gives 0.0 N/m.", "The final run, on a finer mesh than the relaxation's, leaves forces of up to 0.09 eV/Å, so the moves are rough.", "The cut breaks 5.4 Ge–Se (2.60 to 2.89 Å) and 4.0 Ge–Te (2.84 to 3.01 Å) bonds per nm², besides 6.7 Ge–Se (3.23 to 3.26 Å) contacts, for the two new faces together.", "Another cut of this face gives 0.35 J/m²."]}, "run_times": {"this_property": ["The learned potential PET-OMat, first guess at the structure, which DFT may not use (16 atoms): 10 s on 4 vCPUs (Intel Xeon).", "The learned potential PET-OMat, screening and relaxations of candidate slabs, 3 runs (at most 128 atoms): from 72 s (1 face) to 7.0 min (12 faces) on 16 vCPUs, summing to 9.4 min.", "r²SCAN+rVV10 single point, 11 runs (cell with vacuum): from 14 s (32 atoms, 6 k-points) to 56 s (48 atoms, 15 k-points) on 16 vCPUs (AMD EPYC), summing to 5.8 min.", "r²SCAN+rVV10 single point, 3 runs (cell with vacuum): from 25 s (16 atoms, 9 k-points) to 52 s (32 atoms, 6 k-points) on 4 vCPUs (AMD EPYC), summing to 2.1 min.", "r²SCAN+rVV10 single point, 5 runs: from 20 s (16 atoms, 90 k-points) to 66 s (32 atoms, 15 k-points, cell with vacuum) on 4 vCPUs, summing to 3.5 min.", "r²SCAN+rVV10 single point (32 atoms, 15 k-points, cell with vacuum): 4 s on one H100 GPU.", "r²SCAN+rVV10 relaxation in a fixed cell, 2 runs (cell with vacuum, 6 steps): 77 s (16 atoms, 16 k-points) and 90 s (32 atoms, 8 k-points) on 4 vCPUs (Intel Xeon).", "r²SCAN+rVV10 relaxation in a fixed cell, 2 runs (32 atoms, 8 k-points, cell with vacuum): 5 s (6 steps) and 5 s (5 steps) on one H100 GPU.", "r²SCAN+rVV10 relaxation in a fixed cell, 6 runs (cell with vacuum): from 27 s (32 atoms, 8 k-points, 5 steps) to 68 s (48 atoms, 8 k-points, 6 steps) on 16 vCPUs (AMD EPYC), summing to 5.2 min.", "r²SCAN+rVV10 single point with band energies, 5 runs (cell with vacuum): from 63 s (32 atoms, 25 k-points, bands at 38 k-points) to 2.0 min (48 atoms, 15 k-points, bands at 22 k-points) on 16 vCPUs (AMD EPYC), summing to 7.7 min.", "r²SCAN+rVV10 single point with band energies (16 atoms, 75 k-points, bands at 1 k-point): 32 s on 4 vCPUs (AMD EPYC).", "HSE06 single point with band energies (16 atoms, 75 k-points, bands at 4 k-points): 64 s on 32 vCPUs (AMD EPYC).", "HSE06 single point, 5 runs (cell with vacuum): from 31 s (16 atoms, 9 k-points) to 2.0 min (32 atoms, 6 k-points) on 16 vCPUs (AMD EPYC), summing to 7.6 min.", "Together these used 11 vCPU-hours and 14 s of an H100.", "These runs were for 5 cuts of its faces together."]}}